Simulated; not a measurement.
{"formula": "Ba3RhPt6B2", "space_group": "R-3m", "property": "relaxed structure and formation energy", "method": {"name": "r²SCAN", "program": "our DFT code", "known_error": "On alloys and other crystals with few anions or none in our tests, it missed measured formation enthalpies by 0.05 eV per atom and volumes by 1.5% on average. Its competing phases and elements may have used any of our builds. Put on one zero, their energies agreed within 0.13 meV per atom in nine of ten, but about one magnetic run in fifty ended in another state."}, "notes": ["A learned potential took the relaxation's first steps, and DFT finished it. No distortion of lower symmetry was looked for, except any that an order of spins or orbitals brings, so the crystal may be unstable against one.", "The values with spin–orbit coupling rest on a further run, with no atom moved. All the others leave it out. In our tests on six compounds, our DFT code and VASP differed by 0.01 eV per atom on average in the coupling's effect on the formation energy.", "The hull is built from a list of measured and predicted phases of these elements, in the same method. Most of those were relaxed by a learned potential and then loosely by DFT, which in a few left the potential's cell as it was.", "In our tests the cohesive energies of 22 transition metals missed by 0.4 eV per atom on average, and a compound carries its elements' errors in proportion.", "The states at the Fermi level are averaged over about 0.1 eV.", "A label such as Ba1 counts that element's sites, in the structure's order.", "Our list of phases has no other structure of this formula, so none was compared."], "values": {"formation_energy_eV_per_atom": -0.676, "energy_above_hull_meV_per_atom": 76, "cohesive_energy_eV_per_atom": 5.51, "band_gap_eV": 0.0, "states_at_fermi_level_per_eV_per_atom": 0.39, "unenhanced_sommerfeld_coefficient_mJ_per_K2_per_mol_of_atoms": 0.92, "density_g_per_cm3": 12.83, "volume_Å3_per_atom": 18.41, "magnetic_order": "none", "formation_energy_with_spin_orbit_eV_per_atom": -0.646, "band_gap_with_spin_orbit_eV": 0.0, "states_at_fermi_level_with_spin_orbit_per_eV_per_atom": 0.42, "dimensions_of_bonding": 3, "is_polar": false, "nearest_neighbours_Å": {"Pt–B": 2.19, "Rh–Pt": 2.93, "Ba–Pt": 3.21, "Ba–Rh": 3.32}, "neighbours": {"Ba1": "12 Pt at 3.21 Å, 6 B at 3.28 Å and 2 Ba at 3.42 Å", "Ba2": "3 Rh at 3.32 Å, 9 Pt (3 at 3.42 and 6 at 3.43 Å) and 4 Ba (1 at 3.42 and 3 at 3.45 Å)", "Rh": "6 Pt at 2.93 Å and 6 Ba at 3.32 Å [icosahedron]", "Pt": "2 B at 2.19 and 2.25 Å (95° apart), 5 Pt (2 at 2.79, 2 at 2.90 and 1 at 2.99 Å), 1 Rh at 2.93 Å and 5 Ba (2 at 3.21, 1 at 3.42 and 2 at 3.43 Å)", "B": "6 Pt (3 at 2.19 and 3 at 2.25 Å) and 3 Ba at 3.28 Å"}, "lowest_mixture_of_other_formulas": [{"formula": "BaPt2", "space_group": "Fd-3m", "share_of_atoms": 0.5, "formation_energy_eV_per_atom": -0.863, "structure_is_from": "the Materials Project"}, {"formula": "BaPt2B", "space_group": "Ima2", "share_of_atoms": 0.333, "formation_energy_eV_per_atom": -0.746, "structure_is_by_analogy": true}, {"formula": "RhB", "space_group": "P6_3/mmc", "share_of_atoms": 0.167, "formation_energy_eV_per_atom": -0.435, "structure_is_from": "the Materials Project"}], "energy_above_that_mixture_meV_per_atom": 76}, "structure": {"cell": {"a": 5.686, "c": 23.678}, "sites": [["Ba", "3a", 0, 0, 0], ["Ba", "6c", 0, 0, 0.1444], ["Rh", "3b", 0, 0, 0.5], ["Pt", "18h", 0.1634, 0.8366, 0.3964], ["B", "6c", 0, 0, 0.3301]], "relaxed_in": "r²SCAN", "before_relaxation": {"source": "a calculated one from the Open Quantum Materials Database", "space_group": "R-3m", "cell": {"a": 5.736, "c": 23.823}, "sites": [["Ba", "3a", 0, 0, 0], ["Ba", "6c", 0, 0, 0.1447], ["Rh", "3b", 0, 0, 0.5], ["Pt", "18h", 0.1634, 0.8366, 0.3963], ["B", "6c", 0, 0, 0.3303]]}}, "notes_on_the_results": {"notes": ["The formation energy is relative to bcc Ba, fcc Rh, fcc Pt and α-rhombohedral B.", "No lower state came from starting with parallel or opposed spins."]}, "run_times": {"relaxation_and_ground_state": ["The learned potential PET-MAD, first guess at the structure, which DFT may not use (12 atoms): 10 s on 4 vCPUs (AMD EPYC).", "Our DFT code, r²SCAN single point, 7 runs (12 atoms): from 17 s (49 k-points, spin-polarised) to 43 s (500 k-points) on 4 vCPUs (Intel Xeon), summing to 3.4 min.", "Our DFT code, r²SCAN single point, 3 runs (24 atoms, spin-polarised, light settings): from 15 s to 66 s (both of those: 100 k-points) on 16 vCPUs, summing to 1.7 min.", "Our DFT code, r²SCAN relaxation (12 atoms, 196 k-points, 5 steps): 12 s on 16 vCPUs (Intel Xeon).", "Our DFT code, r²SCAN single point with band energies (12 atoms, 196 k-points, bands at 150 k-points): 31 s on 16 vCPUs (Intel Xeon).", "Our DFT code, r²SCAN single point with density of states (12 atoms, 108 k-points, 864-point k-mesh for the density of states): 23 s on 16 vCPUs (Intel Xeon).", "Our DFT code, r²SCAN+SOC single point with density of states (12 atoms, 108 k-points, 864-point k-mesh for the density of states): 41 s on 16 vCPUs (Intel Xeon).", "Together these used 69 vCPU-minutes."]}}